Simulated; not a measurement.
{"formula": "EuFe4P12", "space_group": "Im-3", "property": "surface energy and work function", "of": {"face": "(1 0 0)", "terminations": ["EuP4, with 4 P at 1.16 Å beneath it as cut", "4 P, with 4 Fe at 0.79 Å beneath it as cut"]}, "method": {"name": "r²SCAN on a slab", "program": "dft", "known_error": "In our r²SCAN tests on four faces of Fe and Ni, work functions were 0.25 to 1.0 eV too low, and Fe's mean surface energy matched measurement; other magnets' are untested."}, "notes": ["The slab was started in the crystal's magnetic order, and no other was tried at the face.", "The surface stress is rough: in our test on one face of a metal, it went from 0.8 to 1.9 N/m with the mesh and the thickness.", "The moments are sizes, for each element's outermost atoms, however deep those lie. Each is within a sphere whose radius is about 0.4 of its atom's shortest bond, so a change in that bond at the face changes the value by that alone.", "The cut breaks 6.6 Eu–Fe (3.37 Å), 6.6 Eu–P (2.98 Å), 6.6 Fe–P (2.25 Å) and 6.6 P–P (2.30 to 2.33 Å) bonds per nm², for the two new faces together.", "The slab's two sides differ, so its energy and stress are their means, and any pair of numbers is in the order of the terminations.", "The slab is bare and stoichiometric. A learned potential (PET-OMat) chose its cut and starting positions, from which r²SCAN relaxed it, with its middle held. A reconstruction may have been missed, and no other thickness was tried.", "The remaining notes are on the crystal's structure and ground state.", "r²SCAN puts Eu's filled 4f levels too high, which narrows the gap of a compound of divalent Eu or closes it, and its volume can be 5% too small.", "r²SCAN can give a metal moments that are too large, or that the real one lacks, and can choose the wrong order."], "structure": {"cell": {"a": 7.79}, "sites": [["Eu", "2a", 0, 0, 0], ["Fe", "8c", 0.25, 0.25, 0.25], ["P", "24g", 0, 0.1496, 0.3527]], "relaxed_in": "r²SCAN", "starting_structure": "a calculated one from the Materials Project", "slab": {"atoms": 51, "thickness_A": 11.7, "surface_cell": {"a": 7.79, "b": 7.79, "gamma": 90.0}}}, "values": {"mean_surface_energy_J_per_m2": 1.37, "work_function_eV": [4.26, 4.9], "mean_tensile_surface_stress_averaged_over_directions_N_per_m": -0.1, "outer_atoms_move_out_from_slab_middle_A": [{"Eu": 0.03, "P": 0.02}, {"P": -0.19}], "moment_within_spheres_of_topmost_atoms_μB": [{"Eu": 6.77, "Fe": 0.57}, {"Eu": 6.55, "Fe": 0.9}], "their_moment_within_spheres_in_the_crystal_μB": [{"Eu": 6.61, "Fe": 0.41}, {"Eu": 6.61, "Fe": 0.41}]}, "ground_state": {"method": "r²SCAN", "program": "dft", "energy_above_hull_meV_per_atom": 0, "magnetic_order": "ferrimagnetic"}, "run_times": {"this_property": ["The learned potential PET-OMat, first guess at the structure, which DFT may not use (17 atoms): 17 s on 4 vCPUs (Intel Xeon).", "The learned potential PET-OMat, screening and relaxations of candidate slabs, 3 runs (at most 96 atoms): from 57 s (1 face) to 3.2 min (7 faces) on 16 vCPUs (AMD EPYC), summing to 5.8 min.", "r²SCAN relaxation in a fixed cell, 4 runs (spin-polarised, cell with vacuum): from 2.2 min (51 atoms, 25 k-points, 6 steps) to 22 min (68 atoms, 24 k-points, 17 steps) on 16 vCPUs (AMD EPYC), summing to 43 min.", "r²SCAN single point, 7 runs (spin-polarised): from 86 s (17 atoms, 833 k-points) to 8.4 min (68 atoms, 45 k-points, cell with vacuum) on 16 vCPUs (AMD EPYC), summing to 26 min.", "Together these used 20 vCPU-hours.", "These runs were for 4 cuts of its faces together."]}}